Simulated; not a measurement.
{"formula": "ZrNb2B4", "space_group": "Immm", "property": "electric field gradients and quadrupole couplings", "method": {"name": "r²SCAN", "program": "dft", "known_error": "In our tests on 74 crystals, 83 quadrupole couplings of various elements lay typically 10% from the measured ones, and within 25% four times in five, though small ones can be far off."}, "notes": ["The gradients are for atoms at rest. Vzz is the tensor's principal value of largest size. A coupling is the size of eQVzz/h, for the isotope's tabulated quadrupole moment Q (Stone, IAEA, INDC(NDS)-0833, 2021). A site's number counts its element's sites in the structure's order."], "caution": "Some of these results are doubtful; see the notes after them.", "values": {"sites": {"Zr": {"Vzz_1e21_V_per_m2": 2.95, "asymmetry": 0.04, "isotope": "91Zr", "quadrupole_coupling_size_MHz": 12.5, "highest_NQR_line_MHz": 3.76}, "Nb": {"Vzz_1e21_V_per_m2": 4.41, "asymmetry": 0.01, "isotope": "93Nb", "quadrupole_coupling_size_MHz": 34.1, "highest_NQR_line_MHz": 5.69}, "B1": {"Vzz_1e21_V_per_m2": -0.3, "asymmetry": 0.11, "Vzz_axis": "along b", "isotope": "11B", "quadrupole_coupling_size_MHz": 0.296, "highest_NQR_line_MHz": 0.149}, "B2": {"Vzz_1e21_V_per_m2": 0.19, "asymmetry": 0.69, "Vzz_axis": "along a", "isotope": "11B", "quadrupole_coupling_size_MHz": 0.188, "highest_NQR_line_MHz": 0.101}}}, "structure": {"cell": {"a": 3.174, "b": 3.385, "c": 14.23}, "sites": [["Zr", "2a", 0, 0, 0], ["Nb", "4j", 0.5, 0, 0.1862], ["B", "4i", 0, 0, 0.4343], ["B", "4j", 0.5, 0, 0.366]], "relaxed_in": "r²SCAN", "starting_structure": "a calculated one, made by putting other elements into a structure from the Materials Project or the Crystallography Open Database and relaxing it with the learned potential PET-OMat"}, "ground_state": {"method": "r²SCAN", "program": "dft", "energy_above_hull_meV_per_atom": 24, "magnetic_order": "none"}, "notes_on_the_results": {"notes": ["By Löwdin's projections, B1's p orbital along the axis of Vzz holds 0.93 electrons, and the two across it 0.83 each on average; B2's p orbital along the axis of Vzz holds 0.81 electrons, and the two across it 0.90 each on average. These counts move charge from anions to cations, so they compare only between sites with like neighbours, and to about 0.03 electron. In our tests an imbalance of under 0.2 electron followed the gradient poorly.", "At Zr and Nb, a coarser mesh of k-points may change the gradient by up to a quarter, or by 0.04 × 10²¹ V/m² where it is small."]}, "run_times": {"this_property": ["r²SCAN single point with electric field gradients, 2 runs (7 atoms): 7 s (2,560 k-points) and 11 s (5,400 k-points) on 16 vCPUs (AMD EPYC).", "r²SCAN single point (7 atoms, 1,296 k-points): 16 s on 4 vCPUs (AMD EPYC).", "Together these used 5.9 vCPU-minutes."]}}